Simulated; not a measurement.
{"conductor": "CoSi2 (fluorite)", "space_group": "Fm-3m (225)", "shape": "a free-standing (111) film with both faces ending in Si that, as cut, lies 0.77 Å above the next layer, of Co", "atoms_in_the_bare_cut's_repeat": "Co2Si4", "cover_on_the_upper_face": "N", "nominal_thickness_nm_at_r²SCAN's_lattice": 0.61, "series": ["The (111) films of CoSi2 (fluorite) with both faces ending in Si that, as cut, lies 0.77 Å above the next layer, of Co, with N on the upper face", "Covers on the 0.61 nm (111) film of CoSi2 (fluorite) with both faces ending in Si that, as cut, lies 0.77 Å above the next layer, of Co"], "about": "The ballistic conductance counts the channels that are open along the current, with the atoms at rest. It's the most that this perfect periodic structure could pass, with ideal contacts, and isn't a resistivity: a real line conducts far less once it's longer than a mean free path, and roughness can scatter its surface's states most.", "method": "Plane-wave PAW DFT in VASP, in r²SCAN, PBEsol and RPBE, at 450 eV, with the datasets N, Si and Co, about 13 Å of vacuum and no dipole correction. The structure is r²SCAN's, and in PBEsol and RPBE it's scaled evenly to that method's own bulk volume, without being relaxed again. The self-consistent run, which gives the work function, has a Gaussian smearing of 0.06 eV, and k-points that span 60 Å or more. In its fixed potential we took the bands and their slopes at 2594 k-points in r²SCAN, on a mesh that is 3 times as fine near the Fermi level. Our own script then continued each level linearly across its cell of that mesh, found the chemical potential at 300 K, and averaged the number of open channels over the electrons' energies. The bulk's values are calculated likewise, along the same direction. The nominal thickness is that of a layer that holds the conductor's atoms at the bulk's mean volume for an atom. The adsorption energy is over the bare film and half of a molecule of N2, at 0 K and with no zero-point energy, so a negative one binds. 1 fΩ m² is 10⁻¹⁵ Ω m², and one quantum is 77.5 µS.", "structure_found_by": "It's a flat cut through the crystal. It keeps r²SCAN's bulk lattice along its plane, in the shortest repeat. PBEsol relaxed all its atoms, both as cut and from a shaken start with no symmetry. The shaken one ended no lower, to within 4 meV, so r²SCAN then relaxed the other. Longer repeats and other packings weren't searched, so it needn't be the lowest form, and a real film might reconstruct or break up. One N atom in each repeat was then set on the upper face at 6 places in turn, and the whole film was shaken and relaxed in PBEsol. Those ended up to 0.00 eV apart, and r²SCAN relaxed the lowest, in any symmetry that it nearly had and that cost it no energy. Other coverages, other orders and starts beneath the face weren't tried. The cover has one atom in each repeat of the bare film, or 8.2 per nm². It's perfectly ordered, so it changes the bands but scatters nothing. Its atoms lie 3.8 Å apart, in rows that are 3.3 Å apart and run at 60° to [10-1] and 30° to [1-21]. r²SCAN's relaxation has 0.1 eV of smearing, and k-points that span 40 Å or more. With those it also tried a start with parallel moments and one with mixed signs. No moment of 0.1 μB stayed that lowers the cell by 3 meV, so the final runs start with no spin.", "tests": "Our sums gave free electrons' exact conductance within 1% in one, two and three dimensions, but they can miscount at a node or a small gap, usually upwards, unless the mesh there is very fine. Several metals' bulk conductances are within about 1% of those that a second code, our DFT code, gave by another method, and CoSi's and CuAl2's within 3%. A finer mesh moved most tested bulks' by at most about 1%. In seven films, of Cu, Ru, Mo, NiAl, MoP, CoSi and NbAs, a cutoff of 600 eV, 5 Å more vacuum, denser k-points or a finer mesh for the bands moved r²SCAN's conductance by at most 1.1%, its excess energy by 0.4% and its work function by 0.03 eV (0.7%). ", "lab_check": "The conductance hasn't been checked against measurements. The work functions missed our check, on 24 clean faces of ten elements, in films of 1.5 nm or more, against Derry, Kern and Worth's recommended values (as arXiv:1902.07811 quotes them). On average r²SCAN's were 0.28 eV (5.9%) off, PBEsol's 0.20 eV (4.2%) and RPBE's 0.41 eV (8.7%), mostly too low, where our mark was 5%. Their changes between faces were 38 to 43% off, against a mark of 35%, though about 89% had the right sign.", "results": {"r²SCAN": {"ballistic_conductance_along": {"[10-1]": {"in_quanta_of_2e2_over_h_per_nm_of_width": 5.13, "per_area_of_the_cross_section_per_fOhm_m2": 0.648, "the_bulk's_per_fOhm_m2": 0.799, "over_the_bulk's": 0.811, "over_the_bare_film's": 0.606, "quanta_with_the_chemical_potential_shifted_by_eV": {"-0.2": 5.82, "-0.1": 5.52, "+0.1": 4.65, "+0.2": 4.0}, "conductivity_over_the_bulk's_if_all_states_had_one_lifetime": 0.411}, "[1-21]": {"in_quanta_of_2e2_over_h_per_nm_of_width": 5.33, "per_area_of_the_cross_section_per_fOhm_m2": 0.674, "the_bulk's_per_fOhm_m2": 0.812, "over_the_bulk's": 0.83, "over_the_bare_film's": 0.65, "quanta_with_the_chemical_potential_shifted_by_eV": {"-0.2": 6.18, "-0.1": 5.78, "+0.1": 4.76, "+0.2": 3.96}, "conductivity_over_the_bulk's_if_all_states_had_one_lifetime": 0.456}}, "density_of_states_at_the_chemical_potential_per_eV_and_atom_of_the_conductor": 0.461, "the_bulk's_density_of_states": 0.32, "mean_of_the_two_faces'_work_functions_eV": 5.52, "adsorption_energy_eV_per_atom": 1.35}, "PBEsol": {"lengths_scaled_by": 0.9999, "ballistic_conductance_along": {"[10-1]": {"in_quanta_of_2e2_over_h_per_nm_of_width": 5.1, "per_area_of_the_cross_section_per_fOhm_m2": 0.645, "the_bulk's_per_fOhm_m2": 0.804, "over_the_bulk's": 0.802, "over_the_bare_film's": 0.607, "quanta_with_the_chemical_potential_shifted_by_eV": {"-0.2": 5.8, "-0.1": 5.54, "+0.1": 4.56, "+0.2": 3.86}, "conductivity_over_the_bulk's_if_all_states_had_one_lifetime": 0.39}, "[1-21]": {"in_quanta_of_2e2_over_h_per_nm_of_width": 5.34, "per_area_of_the_cross_section_per_fOhm_m2": 0.674, "the_bulk's_per_fOhm_m2": 0.819, "over_the_bulk's": 0.824, "over_the_bare_film's": 0.654, "quanta_with_the_chemical_potential_shifted_by_eV": {"-0.2": 6.34, "-0.1": 5.86, "+0.1": 4.68, "+0.2": 3.86}, "conductivity_over_the_bulk's_if_all_states_had_one_lifetime": 0.434}}, "density_of_states_at_the_chemical_potential_per_eV_and_atom_of_the_conductor": 0.5, "the_bulk's_density_of_states": 0.337, "mean_of_the_two_faces'_work_functions_eV": 5.46, "adsorption_energy_eV_per_atom": 1.11}, "RPBE": {"lengths_scaled_by": 1.0134, "ballistic_conductance_along": {"[10-1]": {"in_quanta_of_2e2_over_h_per_nm_of_width": 5.07, "per_area_of_the_cross_section_per_fOhm_m2": 0.632, "the_bulk's_per_fOhm_m2": 0.783, "over_the_bulk's": 0.808, "over_the_bare_film's": 0.61, "quanta_with_the_chemical_potential_shifted_by_eV": {"-0.2": 5.61, "-0.1": 5.47, "+0.1": 4.51, "+0.2": 3.77}, "conductivity_over_the_bulk's_if_all_states_had_one_lifetime": 0.391}, "[1-21]": {"in_quanta_of_2e2_over_h_per_nm_of_width": 5.29, "per_area_of_the_cross_section_per_fOhm_m2": 0.659, "the_bulk's_per_fOhm_m2": 0.798, "over_the_bulk's": 0.826, "over_the_bare_film's": 0.655, "quanta_with_the_chemical_potential_shifted_by_eV": {"-0.2": 6.03, "-0.1": 5.76, "+0.1": 4.56, "+0.2": 3.78}, "conductivity_over_the_bulk's_if_all_states_had_one_lifetime": 0.431}}, "density_of_states_at_the_chemical_potential_per_eV_and_atom_of_the_conductor": 0.529, "the_bulk's_density_of_states": 0.354, "mean_of_the_two_faces'_work_functions_eV": 5.33, "adsorption_energy_eV_per_atom": 1.58}}, "agreement_on_the_conductance_per_area": {"[10-1]": {"range_across_methods_as_percent_of_their_mean": 2, "it_is": "below the bulk's in every method"}, "[1-21]": {"range_across_methods_as_percent_of_their_mean": 2, "it_is": "below the bulk's in every method"}}, "inside_the_film": {"about": "In r²SCAN. The shares of the conductance along [10-1] weigh each state by its projections on the atoms' spheres, which favour d orbitals.", "layers": 6, "spacings_of_the_top_layers_in_the_bulk_and_here_A": [[0.767, 1.001], [0.767, 0.84], [1.534, 1.456]], "the_cover": {"atoms_per_nm2": 8.2, "height_over_the_conductor's_highest_atom_A": 0.5, "bonds_within_1.25_times_its_shortest_A": {"Si": [1.74, 2.16], "Co": [1.91]}, "percent_of_the_conductance": 8.7}, "percent_of_the_conductance_by_layer_from_the_top": [["Si", 5.1], ["Co", 28.9], ["Si", 3.9], ["Si", 4.4], ["Co", 42.0], ["Si", 7.0]]}, "structure_in_r²SCAN": {"repeat_A": [[3.757, 0.0, 0.0], [1.8785, 3.2536, 0.0]], "currents'_directions": {"[10-1]": [1.0, 0.0, 0.0], "[1-21]": [0.0, -1.0, 0.0]}, "atoms_A": [["Si", -0.019, 0.01, 7.579], ["Co", 3.739, 2.17, 8.248], ["Si", 1.867, 1.091, 9.06], ["Si", 3.837, 2.254, 10.515], ["Co", 1.934, 1.108, 11.355], ["Si", -0.003, 0.3, 12.356], ["N", 2.611, 2.064, 12.861]]}, "notes_on_the_results": {"doubts": ["In r²SCAN the cover is unstable to its molecules at this coverage."]}, "run_times": ["r²SCAN relaxation of a bulk crystal, in VASP, 2 runs (3 atoms): 20 to 49 s each on 16 vCPUs (AMD EPYC).", "r²SCAN bands of a bulk crystal, in VASP (3 atoms): 301 s on 32 vCPUs (AMD EPYC).", "PBEsol relaxation of a bulk crystal, in VASP, 2 runs (3 atoms): 12 to 26 s each on 16 vCPUs (AMD EPYC).", "PBEsol bands of a bulk crystal, in VASP (3 atoms): 138 s on 32 vCPUs (AMD EPYC).", "RPBE relaxation of a bulk crystal, in VASP, 2 runs (3 atoms): 9 to 20 s each on 16 vCPUs (AMD EPYC).", "RPBE bands of a bulk crystal, in VASP (3 atoms): 169 s on 32 vCPUs (AMD EPYC).", "PBEsol relaxation of a film, in VASP, 9 runs (6 to 7 atoms): 44 to 434 s each on 16 vCPUs (AMD EPYC, Intel Xeon).", "r²SCAN relaxation of a film, in VASP, 2 runs (6 to 7 atoms): 180 to 1,372 s each on 16 vCPUs (AMD EPYC).", "r²SCAN single point of a film, in VASP, 5 runs (6 to 7 atoms): 65 to 786 s each on 16 vCPUs (AMD EPYC, Intel Xeon).", "r²SCAN bands of a film, in VASP, 2 runs (6 to 7 atoms): 671 to 8,337 s each on 16 vCPUs (AMD EPYC).", "r²SCAN single point of a bulk crystal, in VASP (3 atoms): 129 s on 16 vCPUs (AMD EPYC).", "PBEsol bands of a film, in VASP, 2 runs (6 to 7 atoms): 401 to 1,482 s each on 16 vCPUs (AMD EPYC, Intel Xeon).", "PBEsol single point of a bulk crystal, in VASP (3 atoms): 29 s on 16 vCPUs (AMD EPYC).", "RPBE bands of a film, in VASP, 2 runs (6 to 7 atoms): 410 to 2,536 s each on 16 vCPUs (AMD EPYC).", "RPBE single point of a bulk crystal, in VASP (3 atoms): 45 s on 16 vCPUs (AMD EPYC).", "PBEsol relaxation of a film, in VASP, which ended unfinished, 2 runs (7 atoms): 880 to 1,019 s each on 16 vCPUs (AMD EPYC).", "r²SCAN relaxation of a molecule, in VASP, 2 runs (2 atoms): 21 to 35 s each on 16 vCPUs (AMD EPYC).", "r²SCAN single point of a molecule, in VASP (2 atoms): 20 s on 16 vCPUs (AMD EPYC).", "PBEsol single point of a film, in VASP (6 atoms): 32 s on 16 vCPUs (AMD EPYC).", "PBEsol relaxation of a molecule, in VASP, 2 runs (2 atoms): 8 to 25 s each on 16 vCPUs (AMD EPYC, Intel Xeon).", "PBEsol single point of a molecule, in VASP (2 atoms): 11 s on 16 vCPUs (AMD EPYC).", "RPBE single point of a film, in VASP (6 atoms): 38 s on 16 vCPUs (AMD EPYC).", "RPBE relaxation of a molecule, in VASP, 2 runs (2 atoms): 7 to 18 s each on 16 vCPUs (AMD EPYC, Intel Xeon).", "RPBE single point of a molecule, in VASP (2 atoms): 19 s on 16 vCPUs (AMD EPYC)."]}